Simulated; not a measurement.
{"formula": "SrNiF5", "space_group": "P2_12_12_1", "property": "a calculation that gave no result", "of": {"calculation": "magnetocrystalline anisotropy", "settings": {"functional": "r2SCAN", "self-consistent": false}}, "method": {"name": "magnetocrystalline anisotropy, for the crystal as relaxed in r²SCAN+U (U = 2.4 eV on Ni)", "program": "dft"}, "notes": ["The remaining notes are on the crystal's structure and ground state.", "In our tests on five chlorides and bromides, the gap in r²SCAN with a U was up to 1.5 eV too narrow. We have tested no fluoride, whose gap may be several eV too narrow.", "r²SCAN+U can choose the wrong magnetic order, or give one to a crystal that really has none."], "structure": {"cell": {"a": 4.819, "b": 5.472, "c": 13.24}, "sites": [["Sr", "4a", 0.2572, 0.1391, 0.339], ["Ni", "4a", 0.1686, 0.8749, 0.5859], ["F", "4a", 0.0111, 0.1222, 0.5188], ["F", "4a", 0.1106, 0.3782, 0.8222], ["F", "4a", 0.0533, 0.1231, 0.9917], ["F", "4a", 0.1483, 0.8978, 0.1774], ["F", "4a", 0.1891, 0.3774, 0.1564]], "relaxed_in": "r²SCAN+U (U = 2.4 eV on Ni)", "starting_structure": "a guess, made by putting other elements into another crystal's structure, and relaxing or resizing it with learned potentials"}, "ground_state": {"method": "r²SCAN+U", "program": "dft", "energy_above_hull_meV_per_atom": 0, "magnetic_order": "ferromagnetic"}, "notes_on_the_results": {"notes": ["The anisotropy is not settled, since the spins' response to spin–orbit coupling could not be solved in second variation. Self-consistent runs, which don't need that response, weren't made."]}, "run_times": {"this_calculation": ["r²SCAN single point with force-theorem magnetic anisotropy, stopped by an error (28 atoms, 36 k-points, spin-polarised): 2.5 min on 16 vCPUs (Intel Xeon).", "r²SCAN single point (28 atoms, 36 k-points, spin-polarised): 3.8 min on 4 vCPUs (Intel Xeon).", "r²SCAN single point (28 atoms, 50 k-points, spin-polarised): 88 s on 16 vCPUs (Intel Xeon).", "pymatgen, Ewald sums of magnetic dipoles: 1 s on 4 vCPUs (AMD EPYC).", "Together these used 78 vCPU-minutes."]}}